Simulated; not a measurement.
{"material": "amorphous Ge₂₆Se₇₄", "nominal_atomic_percent": {"Ge": 26.0, "Se": 74.0}, "how_its_cells_were_made": "A learned potential (a NEP) cooled 6 melts of about 100 atoms (starting temperature 1200 K) at 0.7 K/ps, under 0.3 GPa, and another, PET-MAD, annealed them. VASP, in r²SCAN+rVV10 without spin, then relaxed each glass's atoms and volume at 0 K. The melts were cooled under a load, which was chosen to bring six trial glasses near their measured densities. So fast a quench leaves more disorder than a real glass has, and the composition may really crystallise or unmix.", "cell": "Number 1 of 6. One cell's values scatter about the glass's.", "atoms_in_the_cell": {"Ge": 26, "Se": 74}, "structure": {"method": "A learned potential's quench, last relaxed in r²SCAN+rVV10 by our DFT code.", "cubic_cell_side_angstrom": 14.693, "positions_angstrom": {"Ge": [[8.41, 14.36, 3.25], [5.75, 4.97, 12.01], [12.08, 7.07, 6.95], [4.56, 3.75, 8.65], [9.41, 13.7, 10.43], [2.73, 12.22, 6.21], [12.75, 12.17, 10.35], [4.92, 9.62, 5.94], [0.54, 13.04, 8.79], [0.68, 0.44, 0.07], [14.4, 8.98, 11.56], [13.83, 8.82, 0.13], [0.39, 6.79, 8.6], [1.57, 0.71, 6.25], [3.3, 13.11, 0.4], [3.71, 5.55, 0.09], [7.22, 1.64, 9.81], [11.87, 2.89, 3.88], [5.51, 9.59, 9.04], [10.59, 11.76, 4.41], [12.08, 10.29, 2.19], [6.02, 12.81, 1.51], [9.56, 8.67, 6.37], [7.95, 10.21, 11.32], [0.32, 3.82, 0.18], [8.82, 3.23, 3.48]], "Se": [[10.06, 0.2, 8.49], [10.24, 14.12, 4.74], [1.02, 10.54, 12.84], [1.65, 5.32, 13.64], [8.66, 11.63, 9.57], [1.8, 5.67, 7.03], [12.91, 11.44, 4.09], [13.97, 2.74, 12.98], [10.51, 2.48, 1.97], [4.88, 3.54, 0.49], [7.51, 7.5, 6.24], [0.31, 2.45, 5.27], [4.78, 5.7, 9.96], [9.58, 9.76, 12.96], [1.21, 2.19, 1.61], [7.8, 0.26, 11.66], [4.84, 1.71, 9.85], [3.23, 10.57, 4.6], [6.1, 3.67, 6.8], [14.08, 8.33, 7.1], [4.53, 13.72, 6.74], [3.3, 13.43, 12.75], [6.12, 11.13, 7.32], [12.79, 10.96, 0.04], [13.11, 4.91, 1.16], [8.11, 8.21, 14.02], [13.32, 4.78, 3.48], [9.47, 6.33, 14.41], [11.29, 13.39, 11.8], [2.23, 5.41, 3.27], [9.76, 10.65, 2.51], [12.45, 9.83, 10.49], [5.15, 5.05, 5.2], [10.34, 7.74, 8.41], [9.59, 11.04, 6.41], [4.66, 0.06, 1.43], [0.88, 13.35, 5.28], [5.09, 6.84, 13.34], [3.81, 0.95, 5.57], [1.06, 13.08, 1.15], [13.21, 1.04, 4.53], [7.27, 8.33, 10.01], [5.97, 10.74, 12.5], [13.13, 0.87, 14.13], [2.18, 0.8, 12.92], [4.09, 8.23, 7.7], [12.96, 12.85, 8.07], [9.74, 6.39, 2.05], [1.35, 0.55, 8.61], [1.49, 9.09, 14.67], [3.75, 3.71, 3.76], [10.15, 3.39, 5.45], [6.95, 12.56, 3.67], [13.45, 5.32, 9.47], [11.11, 7.67, 4.87], [13.27, 7.44, 12.98], [7.12, 1.6, 3.78], [3.56, 6.91, 2.04], [8.14, 4.68, 11.83], [12.54, 4.77, 7.37], [6.36, 8.47, 4.45], [9.06, 14.5, 0.95], [4.45, 10.94, 10.69], [0.18, 12.84, 11.14], [4.43, 11.12, 1.01], [1.96, 11.22, 8.24], [8.19, 3.82, 9.65], [7.86, 0.59, 7.77], [12.9, 8.06, 2.16], [7.8, 12.74, 14.66], [4.79, 2.97, 12.89], [7.82, 5.31, 2.88], [1.48, 7.92, 10.36], [2.25, 3.61, 8.05]]}}, "density": {"method": "The volume that VASP's r²SCAN+rVV10 gave after the learned potential's quench.", "known_error": "It was about 4% under the measured density in 32 chalcogenide glasses and films.", "g_per_cm3": 4.05}, "thermal_conductivity": {"method": "Calculated by the harmonic theory of Allen and Feldman, in r²SCAN+rVV10 without spin, by our plane-wave PAW DFT code. That relaxed the cell's atoms again at its volume, to 0.003 eV/Å, and found its force constants by perturbation theory, at 300 eV and Γ. They were interpolated to 4×4×4 wavevectors, with the long-ranged forces of the Born charges. A mode's diffusivity sums its couplings to the others by the heat flux, and we gave that sum's delta function a Gaussian's standard deviation of 0.39 meV, which is four spacings of the lower half of the modes. The modes have Bose–Einstein statistics, and the structure is frozen at every temperature. Anharmonicity, the long free paths of sound waves, any electrons' heat and a film's interfaces are left out.", "known_error": "It usually reads low, and it failed its check on changes. For about 35 chalcogenide glasses and films at room temperature, it gave a median of about 0.75 of the measured value, and 0.6 to 1.15 for eight in ten. Most bulk selenides read about 0.7, as did Ge₂Sb₂Te₅, the best-measured film, while one laboratory's films and two Te-rich glasses mostly read high. It followed the changes among bulk Ge–Ga–Se glasses, but among like tellurides it did worse than assuming none. Other temperatures are unchecked, and many such glasses soften or crystallise below 600 K.", "at_300_k_w_per_m_k": 0.132, "along_x_y_and_z_at_300_k_w_per_m_k": [0.153, 0.126, 0.117], "by_temperature_w_per_m_k": {"100 K": 0.117, "150 K": 0.125, "200 K": 0.129, "250 K": 0.131, "300 K": 0.132, "400 K": 0.133, "500 K": 0.134, "600 K": 0.134}}, "dielectric_response": {"method": "Perturbation theory in r²SCAN+rVV10 by our DFT code, on one shifted k-point, with the ions' part from the harmonic modes at Γ. One soft mode can dominate that part in a cell.", "known_error": "These weren't checked against measurements, and defect levels in a quenched cell's gap can inflate them. In 99 chalcogenide cells the electronic constant was a median 6% above that of a method in VASP, and the static one 9%.", "electronic_dielectric_constant": 5.76, "static_dielectric_constant": 7.13, "mean_born_charges_e": {"Ge": 2.26, "Se": -0.79}}, "run_times": ["r²SCAN+rVV10 relaxation, perturbation theory with a field and Allen–Feldman sums in our DFT code (100 atoms): 1,131 s on 16 vCPUs (AMD EPYC)."]}